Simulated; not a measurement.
{"formula": "MgPdSi", "space_group": "P2_1/c", "property": "surface energy and work function", "of": {"face": "(0 0 1)", "termination": "Pd, with Mg at 0.57 Å beneath it as cut"}, "method": {"name": "r²SCAN on a slab", "program": "dft", "known_error": "In our r²SCAN tests, work functions were 0.2 eV too low on average and up to 0.7 (37 faces of 16 crystals), and five elements' mean surface energies within 21% of measurement; compounds' are untested."}, "notes": ["The surface stress is rough: in our test on one face of a metal, it went from 0.8 to 1.9 N/m with the mesh and the thickness.", "The cut breaks 20.6 Mg–Pd (3.01 to 3.09 Å), 13.7 Mg–Si (2.86 to 2.94 Å) and 6.9 Pd–Si (2.35 Å) bonds per nm², for the two new faces together.", "The slab is bare and stoichiometric. A learned potential (PET-OMat) chose its cut and starting positions, from which r²SCAN relaxed it. A reconstruction may have been missed, and no other thickness was tried."], "structure": {"cell": {"a": 5.57, "b": 5.237, "c": 7.414, "beta": 114.52}, "sites": [["Mg", "4e", 0.2052, 0.1156, 0.3838], ["Pd", "4e", 0.3882, 0.6055, 0.299], ["Si", "4e", 0.1926, 0.6135, 0.5294]], "relaxed_in": "r²SCAN", "starting_structure": "a guess, made by putting other elements into another crystal's structure, and relaxing or resizing it with learned potentials", "slab": {"atoms": 24, "thickness_A": 13.5, "surface_cell": {"a": 5.24, "b": 5.57, "gamma": 90.0}}}, "values": {"surface_energy_J_per_m2": 1.44, "work_function_eV": 4.09, "tensile_surface_stress_averaged_over_directions_N_per_m": 1.3, "outer_atoms_move_out_from_slab_middle_A": {"Pd": -0.16}}, "ground_state": {"method": "r²SCAN", "program": "dft", "energy_above_hull_meV_per_atom": 17, "magnetic_order": "none"}, "notes_on_the_results": {"notes": ["Another cut of this face gives 1.37 J/m², as the mean of its two sides.", "Another cut of this face gives 1.39 J/m², as the mean of its two sides."]}, "run_times": {"this_property": ["The learned potential PET-OMat, first guess at the structure, which DFT may not use (12 atoms): 11 s on 4 vCPUs (AMD EPYC).", "The learned potential PET-OMat, screening and relaxations of candidate slabs, 3 runs (at most 112 atoms): from 70 s (1 face) to 6.9 min (16 faces) on 16 vCPUs (AMD EPYC), summing to 9.3 min.", "r²SCAN relaxation in a fixed cell, 6 runs (cell with vacuum): from 25 s (36 atoms, 35 k-points, 4 steps) to 1.9 min (48 atoms, 28 k-points, 4 steps) on 16 vCPUs, summing to 7.0 min.", "r²SCAN single point, 10 runs: from 35 s (24 atoms, 600 k-points) to 3.1 min (48 atoms, 60 k-points, cell with vacuum) on 16 vCPUs, summing to 12 min.", "Together these used 7.5 vCPU-hours.", "These runs were for 6 cuts of its faces together."]}}